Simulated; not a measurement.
{"formula": "BaIn2F8", "space_group": "C2/m", "property": "infrared spectrum", "method": {"name": "r²SCAN, from the harmonic vibrations at Γ and the Born charges", "program": "dft", "known_error": "In our tests of r²SCAN on 200 measured infrared and Raman lines of 41 crystals, half of the frequencies were within 1.6% and nine in ten within 7%, soft ones worst, but no intensity was compared with a measurement."}, "notes": ["By symmetry, the optical modes are 7Ag + 8Bg, seen in Raman spectra alone; and 6Au + 9Bu, seen in infrared spectra alone.", "Only a few kinds of bond are examined in naming a mode's motion, so it may also stretch others.", "The lines are at their harmonic, transverse frequencies. Stability away from Γ wasn't calculated. Intensities are areas, averaged over directions and for a mole of the formula as it's written. A relative one has the largest as 100, and is null where symmetry forbids the line. Brackets give the direction of the field that is absorbed. Only the main shares of the kinetic energy are given.", "The remaining notes are on the crystal's structure and ground state.", "The gap of a halide in r²SCAN is typically 25 to 35% too narrow, by our tests."], "values": {"infrared_active_lines": 15, "strongest_line_cm-1": 242, "its_intensity_km_per_mol": 609, "total_intensity_km_per_mol": 2667, "highest_polar_longitudinal_frequency_cm-1": 487, "lines": [{"frequency_cm-1": 95, "symmetry": "Bu (⊥ b)", "relative_intensity": 7, "raman_active": false, "kinetic_energy": "Ba 72%, In 19%"}, {"frequency_cm-1": 103, "symmetry": "Bg", "relative_intensity": null, "raman_active": true, "kinetic_energy": "F 57%, In 43%"}, {"frequency_cm-1": 108, "symmetry": "Bg", "relative_intensity": null, "raman_active": true, "kinetic_energy": "In 55%, F 45%"}, {"frequency_cm-1": 121, "symmetry": "Bu (⊥ b)", "relative_intensity": 12, "raman_active": false, "kinetic_energy": "Ba 65%, F 22%"}, {"frequency_cm-1": 140, "symmetry": "Au (∥ b)", "relative_intensity": 14, "raman_active": false, "kinetic_energy": "Ba 73%"}, {"frequency_cm-1": 148, "symmetry": "Bu (⊥ b)", "relative_intensity": 28, "raman_active": false, "kinetic_energy": "F 78%, In 20%"}, {"frequency_cm-1": 178, "symmetry": "Bg", "relative_intensity": null, "raman_active": true, "kinetic_energy": "F 54%, In 46%", "motion": "stretches In–F"}, {"frequency_cm-1": 182, "symmetry": "Bu (⊥ b)", "relative_intensity": 24, "raman_active": false, "kinetic_energy": "F 86%"}, {"frequency_cm-1": 185, "symmetry": "Ag", "relative_intensity": null, "raman_active": true, "kinetic_energy": "In 57%, F 43%"}, {"frequency_cm-1": 200, "symmetry": "Ag", "relative_intensity": null, "raman_active": true, "kinetic_energy": "F 68%, In 32%"}, {"frequency_cm-1": 204, "symmetry": "Au (∥ b)", "relative_intensity": 1, "raman_active": false, "kinetic_energy": "F 100%"}, {"frequency_cm-1": 214, "symmetry": "Bg", "relative_intensity": null, "raman_active": true, "kinetic_energy": "F 80%, In 20%"}, {"frequency_cm-1": 233, "symmetry": "Bu (⊥ b)", "relative_intensity": 44, "raman_active": false, "kinetic_energy": "F 88%"}, {"frequency_cm-1": 242, "symmetry": "Au (∥ b)", "relative_intensity": 100, "raman_active": false, "kinetic_energy": "F 65%, In 35%", "motion": "stretches In–F"}, {"frequency_cm-1": 256, "symmetry": "Ag", "relative_intensity": null, "raman_active": true, "kinetic_energy": "F 94%"}, {"frequency_cm-1": 262, "symmetry": "Bu (⊥ b)", "relative_intensity": 28, "raman_active": false, "kinetic_energy": "F 88%"}, {"frequency_cm-1": 264, "symmetry": "Bg", "relative_intensity": null, "raman_active": true, "kinetic_energy": "F 74%, In 26%"}, {"frequency_cm-1": 272, "symmetry": "Au (∥ b)", "relative_intensity": 24, "raman_active": false, "kinetic_energy": "F 95%"}, {"frequency_cm-1": 278, "symmetry": "Bu (⊥ b)", "relative_intensity": 73, "raman_active": false, "kinetic_energy": "F 80%, In 20%"}, {"frequency_cm-1": 328, "symmetry": "Bg", "relative_intensity": null, "raman_active": true, "kinetic_energy": "F 99%", "motion": "stretches In–F"}, {"frequency_cm-1": 331, "symmetry": "Ag", "relative_intensity": null, "raman_active": true, "kinetic_energy": "F 99%"}, {"frequency_cm-1": 360, "symmetry": "Bu (⊥ b)", "relative_intensity": 36, "raman_active": false, "kinetic_energy": "F 96%", "motion": "stretches In–F"}, {"frequency_cm-1": 363, "symmetry": "Au (∥ b)", "relative_intensity": 4, "raman_active": false, "kinetic_energy": "F 100%", "motion": "stretches In–F"}, {"frequency_cm-1": 373, "symmetry": "Ag", "relative_intensity": null, "raman_active": true, "kinetic_energy": "F 99%", "motion": "stretches In–F"}, {"frequency_cm-1": 386, "symmetry": "Bg", "relative_intensity": null, "raman_active": true, "kinetic_energy": "F 97%", "motion": "stretches In–F"}, {"frequency_cm-1": 413, "symmetry": "Bu (⊥ b)", "relative_intensity": 39, "raman_active": false, "kinetic_energy": "F 95%", "motion": "stretches In–F"}, {"frequency_cm-1": 423, "symmetry": "Bg", "relative_intensity": null, "raman_active": true, "kinetic_energy": "F 94%", "motion": "stretches In–F"}, {"frequency_cm-1": 426, "symmetry": "Ag", "relative_intensity": null, "raman_active": true, "kinetic_energy": "F 97%"}, {"frequency_cm-1": 453, "symmetry": "Ag", "relative_intensity": null, "raman_active": true, "kinetic_energy": "F 100%", "motion": "stretches In–F"}, {"frequency_cm-1": 470, "symmetry": "Au (∥ b)", "relative_intensity": 4, "raman_active": false, "kinetic_energy": "F 99%", "motion": "stretches In–F"}]}, "structure": {"cell": {"a": 6.734, "b": 10.263, "c": 4.159, "beta": 98.75}, "sites": [["Ba", "2a", 0, 0, 0], ["In", "4h", 0, 0.3256, 0.5], ["F", "4g", 0, 0.2648, 0], ["F", "4i", 0.3978, 0, 0.2272], ["F", "8j", 0.1882, 0.1415, 0.5608]], "relaxed_in": "r²SCAN", "starting_structure": "a calculated one, made by putting other elements into a structure from the Materials Project or the Crystallography Open Database and relaxing it with the learned potential PET-OMat"}, "ground_state": {"method": "r²SCAN", "program": "dft", "energy_above_hull_meV_per_atom": 0, "magnetic_order": "none"}, "notes_on_the_results": {"notes": ["The Born charges, as means over directions and each element's atoms, are 2.72 for Ba, 3.46 for In and −1.21 for F. A line's dipole needn't follow from the mean Born charges, since their principal values run from −1.76 to −0.75 for F."]}, "run_times": {"this_property": ["r²SCAN DFPT Γ-point phonons, permittivity and Born charges with their ground state (11 atoms, 72 k-points, further k-points of its own for the field's response): 2.2 min on 4 vCPUs (AMD EPYC 7R13)."]}}